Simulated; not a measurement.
{"formula": "La2Pd2SbAs", "space_group": "P-6m2", "property": "orbital make-up of the electronic states", "method": {"name": "r²SCAN, with Löwdin's projections of the states", "program": "our DFT code", "known_error": "In our tests on 61 crystals, our DFT code and VASP agreed within 0.05 eV on a centre and 1 point on a share nine times in ten, but another choice of orbitals often changes a share by 10 to 60% of itself, and typically moves a centre by 0.1 eV, or by 0.3 for an early metal's d and 0.7 for a metal's p."}, "notes": ["Our DFT code projects the states on free atoms' orbitals, made orthogonal by Löwdin's method, and our own script averages over energy, so counts and shares are approximate.", "A shell's centre is the mean energy of the middle 80% of its filled states, over all its element's atoms, and its marks are the means around their 10% and 90% points. Its count includes its share of the bonds, so a formally empty shell has one too.", "Energies are from the Fermi level, and states are counted down to −12 eV, or −17 for La 5d, Sb 5s, Sb 5p, As 4s and As 4p. A shell may have gaps between its marks, so its centre is a mean and needn't be a level. Weight in a distant band can pull a mark far out, and the centre too.", "Densities of states are of both spins, and are converged to about 5%, except beside narrow peaks and in dips. Those at the Fermi level are averaged over about 0.1 eV, so beside a steep edge they take in its tail.", "The rest of the states lies in shells that aren't named, such as most elements' outer s, or in no orbital, as between the atoms. Most metals' empty p shells aren't projected on, so their neighbours' counts and shares take in part of that weight.", "The d shell of La is wide enough to take in part of the neighbours' states, so its weight in the filled states and at the Fermi level can be too high.", "The f shell of La is empty in the free atom, so its count is mixed in from other states, and its weight in the filled states and at the Fermi level depends much on the projection.", "These states are calculated without spin–orbit coupling, which would split Sb 5p."], "caution": "Some of these results are doubtful; see the notes after them.", "values": {"filled_shells": {"La 5d": {"electrons_per_atom": 1.9, "centre_eV": -3.12, "lower_mark_eV": null, "upper_mark_eV": -1.2}, "La 4f": {"electrons_per_atom": 0.2, "centre_eV": -2.26, "lower_mark_eV": -4.9, "upper_mark_eV": -0.8}, "Pd 4d": {"electrons_per_atom": 9.3, "centre_eV": -3.59, "lower_mark_eV": -4.9, "upper_mark_eV": -2.1}, "Sb 5s": {"electrons_per_atom": 1.4, "centre_eV": -10.19, "lower_mark_eV": -10.5, "upper_mark_eV": -7.1}, "Sb 5p": {"electrons_per_atom": 3.7, "centre_eV": -3.2, "lower_mark_eV": -5.2, "upper_mark_eV": -1.2}, "As 4s": {"electrons_per_atom": 1.5, "centre_eV": -11.51, "lower_mark_eV": -11.7, "upper_mark_eV": -8.8}, "As 4p": {"electrons_per_atom": 3.8, "centre_eV": -3.4, "lower_mark_eV": -5.3, "upper_mark_eV": -1.4}}, "states_at_the_fermi_level_per_eV_per_atom": 0.2, "mean_states_per_eV_per_atom_in_ranges_from_the_fermi_level": {"−1.5 to 0 eV": 0.35, "−0.3 to 0 eV": 0.073, "0 to 0.3 eV": 1.03, "0 to 1.5 eV": 0.81}, "shares_at_the_fermi_level_percent": {"La 5d": 68, "Pd 4d": 7, "As 4p": 5, "La 4f": 5, "Sb 5p": 4, "the rest": 12}, "states_at_the_fermi_level_per_eV_per_atom_of_its_element": {"La 5d": 0.4, "La 4f": 0.027, "Pd 4d": 0.041, "Sb 5s": 0.002, "Sb 5p": 0.043, "As 4s": 0.002, "As 4p": 0.06}}, "structure": {"cell": {"a": 4.52, "c": 8.157}, "sites": [["La", "2g", 0, 0, 0.2398], ["Pd", "1c", "1/3", "2/3", 0], ["Pd", "1f", "2/3", "1/3", 0.5], ["Sb", "1d", "1/3", "2/3", 0.5], ["As", "1e", "2/3", "1/3", 0]], "relaxed_in": "r²SCAN", "starting_structure": "a calculated one from the Open Quantum Materials Database"}, "ground_state": {"method": "r²SCAN", "program": "our DFT code", "energy_above_hull_meV_per_atom": 19, "magnetic_order": "none"}, "notes_on_the_results": {"notes": ["Part of La 5d lies far down, among the s bands, which pull its lower mark down to −7.8 eV, so that isn't given as a value.", "Averaged over about 0.1 eV, the curve that gives the ranges' means has 0.362 at its own Fermi level, so the figures at the Fermi level depend much on how the states are smeared and sampled.", "Within 1.5 eV of the Fermi level the density of states, per eV and atom and averaged over about 0.1 eV, is highest (3.61) at the upper end of that range. Within 1.5 eV of the Fermi level it is lowest (0.064) at −0.20 eV."]}, "run_times": {"this_property": ["Our DFT code, r²SCAN single point with density of states (6 atoms, 405 k-points, 2,312-point k-mesh for the density of states): 37 s on 4 vCPUs (AMD EPYC)."]}}